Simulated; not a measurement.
{"material": "amorphous Nb₀.₉Sm₀.₁O₁.₇₅N₀.₄₄ on monolayer WSe₂", "family": "amorphous insulators on monolayer channels", "design": {"channel": "WSe2", "host": "Nb", "guest": "Sm", "share": 0.1, "nitrogen": 0.2}, "what": "one periodic stack of amorphous Nb₀.₉Sm₀.₁O₁.₇₅N₀.₄₄ and monolayer WSe₂, with two interfaces", "formula": "Nb34Sm4W12H8N18O68Se24", "method": "A stack is periodic, with one perfect trigonal prismatic sheet of 12 formula units between the two faces of a film of the insulator. The film was melted and quenched alone by the learned potential PET-MAD, with every mass set to 25 u, and four hydrogens on each face, which extra anions balance (two H₂O in an oxide). Restraints kept it within 21 Å, the anions apart, and each hydrogen on an anion near its face. That potential, with D3's dispersion, laid the sheet on the film and set the stack's height. Then r²SCAN+rVV10 relaxed its atoms for up to about eight steps at Γ, and r²SCAN at one other k-point lined up the sheet and the film's middle by the potentials at their atoms. The insulator's edges are medians over 5 cells of the glass alone, which PET-MAD quenched and r²SCAN relaxed. They are from PBE0 with 1/ε∞ of exact exchange, in one snapshot of PET-MAD's zero-point and 300 K vibrations. The sheet is cut from the 2H crystal, as r²SCAN+rVV10 relaxes that. Its edges are the free sheet's in HSE06, each moved as spin–orbit coupling moves r²SCAN's. The code is our DFT code, but for the crystal, the spin–orbit shifts and the glass's ε∞, which are VASP's.", "check_against_measurements": {"summary": "This method failed its check, against 20 barriers for holes by photoemission on MoS₂ and WS₂ of one or more layers. A change of insulator was 1.31 eV off (root mean square), where 0.5 was allowed and predicting no change gives 1.28. The values were 1.0 eV off, and the worst, one each of TiO₂ and ZnO, 2.5 eV. Three changes of channel on silica were 0.95 eV off, against 0.57. Six conduction edges by internal photoemission were from 0.4 eV too low to 1.4 eV too high. These figures are from before hydrogen was tethered to the anions in the melt. The channel's gap, which the barrier for electrons subtracts, is unchecked, as are the density, the permittivity and the bonds.", "properties": {}}, "known_limit": "Where our DFT code holds a lanthanide's 4f shell in the core, it uses pslibrary's PAW files with an added f projector. That projector was set by agreement with VASP, so a repeat in VASP isn't wholly independent.", "caveats": ["The barriers rest on the dipoles of the film's faces, which the potential and the assumed amount of hydrogen set, and the standard errors leave that out. The potential feels no long-range field, and nothing keeps a film unpolarised. So a stack's barriers are for the film's middle, between faces whose own can differ by 2 eV. An insulator that is grown on a sheet may meet it quite differently, and its screening of the sheet's gap isn't included.", "A stack has a gap if r²SCAN gives it over 0.3 eV at its one k-point. The others are averaged in, and the mean is unsound if they are the majority.", "The learned potential treated Sm as Y. DFT has Sm with its 4f shell in the core, so the edges leave out any 4f levels.", "By our own rule, a cell is partly crystallised if its cations' strongest Bragg peak is over half a perfect crystal's. Glassy ones have 0.15 to 0.4 of it, and some lie between.", "The hybrid's gaps of these glasses can miss those of real films by about 2 eV either way. Silica's is 9.9 eV against a measured 8.9 (Afanas'ev and Stesmans, 2000).", "The quick quench leaves defects in some films, such as molecules of water, or silicon with under four anions."], "this_stack": {"electron_barrier_ev": -0.817, "hole_barrier_ev": 2.995, "r2scan_gap_at_one_k_point_ev": 0.805}, "mean_of_all_stacks": {"electron_barrier_ev": -0.535, "hole_barrier_ev": 2.703, "percent_with_a_gap": 93.75}, "partly_crystallised": false, "strongest_bragg_peak_of_the_cations": 0.355, "closest_pair_across_without_hydrogen": {"atoms": "Se–O", "angstrom": 2.82}, "hydrogens_on_no_anion": 0, "oxygens_with_two_or_more_hydrogens": 1, "quench_ps": 14.4, "structure_from_learned_potential": {"lattice_angstrom": [[11.424, 0.0, 0.0], [-5.712, 9.894, 0.0], [0.0, 0.0, 24.852]], "sites_fractional": [["W", 0.1473, 0.6451, 0.0681], ["Se", 0.8137, 0.3112, 0.0019], ["Se", 0.8129, 0.3117, 0.1359], ["W", 0.3135, 0.9785, 0.0683], ["Se", 0.98, 0.6447, 0.0014], ["Se", 0.9809, 0.6446, 0.135], ["W", 0.147, 0.1461, 0.069], ["Se", 0.8113, 0.8093, 0.003], ["Se", 0.8113, 0.8093, 0.1346], ["W", 0.3136, 0.4785, 0.0685], ["Se", 0.9807, 0.1465, 0.0028], ["Se", 0.9799, 0.1449, 0.136], ["W", 0.4802, 0.8121, 0.0682], ["Se", 0.1466, 0.4773, 0.0017], ["Se", 0.1475, 0.4796, 0.1356], ["W", 0.4802, 0.3121, 0.0685], ["Se", 0.1458, 0.9787, 0.0019], ["Se", 0.1462, 0.9777, 0.135], ["W", 0.6446, 0.6423, 0.0685], ["Se", 0.3133, 0.3115, 0.0016], ["Se", 0.314, 0.3127, 0.1354], ["W", 0.813, 0.9786, 0.0689], ["Se", 0.48, 0.6449, 0.0013], ["Se", 0.4798, 0.6454, 0.1355], ["W", 0.6466, 0.1449, 0.0688], ["Se", 0.3138, 0.8123, 0.0011], ["Se", 0.3134, 0.8118, 0.1351], ["W", 0.8132, 0.478, 0.0685], ["Se", 0.4804, 0.1454, 0.0016], ["Se", 0.4796, 0.1451, 0.1353], ["W", 0.9794, 0.8104, 0.0686], ["Se", 0.6465, 0.4775, 0.0012], ["Se", 0.6469, 0.478, 0.1357], ["W", 0.9803, 0.312, 0.0693], ["Se", 0.6477, 0.9794, 0.0018], ["Se", 0.6462, 0.9781, 0.1355], ["Nb", 0.7679, 0.66, 0.7844], ["O", 0.4331, 0.9842, 0.7012], ["O", 0.9392, 0.3773, 0.8049], ["O", 0.6889, 0.8371, 0.6667], ["O", 0.8209, 0.2983, 0.7039], ["Nb", 0.2786, 0.9184, 0.378], ["O", 0.8967, 0.5786, 0.8211], ["O", 0.8679, 0.5139, 0.6189], ["O", 0.5656, 0.266, 0.6528], ["O", 0.9881, 0.2833, 0.6243], ["Sm", 0.0813, 0.9599, 0.6111], ["Nb", 0.6006, 0.2467, 0.3877], ["O", 0.6655, 0.4795, 0.7541], ["Nb", 0.9884, 0.415, 0.5072], ["O", 0.0696, 0.4982, 0.5772], ["Nb", 0.0189, 0.063, 0.7644], ["O", 0.8229, 0.2685, 0.5194], ["O", 0.9183, 0.0102, 0.5822], ["Nb", 0.2156, 0.5914, 0.4241], ["Nb", 0.642, 0.0768, 0.5224], ["O", 0.087, 0.5337, 0.6893], ["O", 0.0075, 0.2344, 0.7326], ["Nb", 0.2038, 0.4182, 0.5968], ["N", 0.1192, 0.7981, 0.5532], ["O", 0.5189, 0.2887, 0.326], ["Nb", 0.4733, 0.6926, 0.5115], ["O", 0.4053, 0.2815, 0.8598], ["N", 0.4414, 0.703, 0.696], ["O", 0.2886, 0.1666, 0.2485], ["O", 0.884, 0.7751, 0.5827], ["O", 0.2223, 0.5172, 0.3533], ["Nb", 0.2904, 0.8361, 0.5369], ["O", 0.2977, 0.9205, 0.464], ["O", 0.482, 0.2139, 0.7509], ["N", 0.742, 0.5541, 0.5276], ["O", 0.6868, 0.1663, 0.3509], ["N", 0.9966, 0.006, 0.694], ["N", 0.9656, 0.5672, 0.4863], ["Nb", 0.9206, 0.6386, 0.5598], ["Sm", 0.0883, 0.278, 0.3706], ["N", 0.5878, 0.1482, 0.4592], ["O", 0.3727, 0.0379, 0.8231], ["Nb", 0.8036, 0.9018, 0.8557], ["O", 0.6366, 0.8811, 0.88], ["O", 0.3601, 0.8596, 0.6104], ["Nb", 0.495, 0.0454, 0.7759], ["Nb", 0.3973, 0.5221, 0.3582], ["Nb", 0.0652, 0.8378, 0.7354], ["O", 0.1466, 0.6297, 0.879], ["N", 0.3642, 0.5952, 0.5862], ["Nb", 0.8426, 0.9649, 0.2954], ["Nb", 0.9528, 0.658, 0.4136], ["Sm", 0.838, 0.0696, 0.6506], ["O", 0.1716, 0.0188, 0.7706], ["O", 0.5486, 0.5151, 0.6552], ["N", 0.7203, 0.9234, 0.3776], ["O", 0.3163, 0.3547, 0.3207], ["O", 0.5418, 0.5253, 0.3952], ["Nb", 0.8011, 0.8757, 0.5331], ["O", 0.471, 0.3154, 0.4825], ["Nb", 0.2942, 0.3237, 0.4958], ["Sm", 0.267, 0.7497, 0.6854], ["O", 0.2664, 0.665, 0.4998], ["Nb", 0.0818, 0.5786, 0.8086], ["O", 0.6927, 0.4059, 0.4241], ["Nb", 0.5975, 0.8322, 0.7345], ["Nb", 0.4088, 0.1199, 0.4813], ["O", 0.4057, 0.6492, 0.425], ["O", 0.142, 0.3649, 0.5184], ["O", 0.4181, 0.8825, 0.3554], ["O", 0.3062, 0.0872, 0.6282], ["Nb", 0.3254, 0.1822, 0.3239], ["O", 0.899, 0.6821, 0.251], ["N", 0.6563, 0.7358, 0.7792], ["O", 0.6687, 0.1708, 0.8068], ["Nb", 0.4563, 0.0753, 0.6291], ["O", 0.1747, 0.7143, 0.3975], ["O", 0.079, 0.865, 0.4015], ["O", 0.9327, 0.8861, 0.4826], ["Nb", 0.0727, 0.0265, 0.4389], ["N", 0.3921, 0.1137, 0.3944], ["O", 0.3818, 0.3614, 0.7416], ["O", 0.9297, 0.5637, 0.3559], ["O", 0.1639, 0.1249, 0.3691], ["N", 0.4415, 0.0522, 0.5472], ["Nb", 0.8306, 0.2119, 0.7714], ["Nb", 0.6114, 0.9731, 0.3396], ["O", 0.53, 0.6766, 0.3249], ["O", 0.5035, 0.8761, 0.5092], ["N", 0.2191, 0.1244, 0.4881], ["O", 0.8748, 0.7061, 0.7237], ["O", 0.6559, 0.0912, 0.5999], ["N", 0.126, 0.8362, 0.6698], ["O", 0.6482, 0.7337, 0.4688], ["O", 0.7103, 0.0376, 0.7247], ["Nb", 0.5372, 0.3769, 0.7025], ["Nb", 0.6343, 0.5217, 0.4702], ["Nb", 0.9442, 0.4145, 0.6504], ["N", 0.7893, 0.6629, 0.4196], ["Nb", 0.5259, 0.6646, 0.634], ["Nb", 0.3362, 0.1994, 0.8005], ["O", 0.9554, 0.143, 0.3106], ["O", 0.915, 0.9719, 0.9081], ["O", 0.7575, 0.0053, 0.5063], ["O", 0.2334, 0.3977, 0.671], ["Nb", 0.6851, 0.733, 0.3823], ["N", 0.177, 0.2332, 0.7968], ["O", 0.9246, 0.8761, 0.8009], ["O", 0.9387, 0.9376, 0.2383], ["N", 0.6818, 0.9627, 0.2731], ["O", 0.2061, 0.5144, 0.7844], ["O", 0.8632, 0.0683, 0.8088], ["O", 0.8178, 0.7922, 0.3277], ["O", 0.7591, 0.6971, 0.8676], ["O", 0.9934, 0.1293, 0.4352], ["O", 0.4961, 0.8814, 0.7881], ["O", 0.0522, 0.4174, 0.4323], ["O", 0.4591, 0.5097, 0.5031], ["O", 0.2729, 0.3774, 0.4263], ["O", 0.2514, 0.9778, 0.3129], ["O", 0.2826, 0.3147, 0.576], ["Nb", 0.2021, 0.3695, 0.7471], ["N", 0.1462, 0.735, 0.7687], ["N", 0.6194, 0.757, 0.567], ["H", 0.9503, 0.6439, 0.266], ["H", 0.2434, 0.0779, 0.2325], ["H", 0.8534, 0.6911, 0.2824], ["H", 0.9446, 0.8546, 0.2374], ["H", 0.8219, 0.6895, 0.8915], ["H", 0.8335, 0.487, 0.8323], ["H", 0.2025, 0.7182, 0.8942], ["H", 0.5602, 0.8592, 0.8567]]}, "structure_after_r2scan": {"lattice_angstrom": [[11.424, 0.0, 0.0], [-5.712, 9.894, 0.0], [0.0, 0.0, 24.852]], "sites_fractional": [["W", 0.056, 0.5949, 0.0634], ["Se", 0.7231, 0.2617, 0.997], ["Se", 0.7217, 0.2625, 0.1318], ["W", 0.2258, 0.9288, 0.0638], ["Se", 0.8889, 0.5954, 0.9963], ["Se", 0.889, 0.5935, 0.1308], ["W", 0.0564, 0.0953, 0.0644], ["Se", 0.7225, 0.7623, 0.9977], ["Se", 0.7214, 0.7598, 0.1312], ["W", 0.2229, 0.4285, 0.064], ["Se", 0.8888, 0.0976, 0.9986], ["Se", 0.8897, 0.0959, 0.1318], ["W", 0.3902, 0.7617, 0.0639], ["Se", 0.0551, 0.4268, 0.997], ["Se", 0.0572, 0.4302, 0.1315], ["W", 0.3895, 0.2617, 0.0639], ["Se", 0.059, 0.9287, 0.998], ["Se", 0.0595, 0.928, 0.1303], ["W", 0.5553, 0.594, 0.0638], ["Se", 0.2221, 0.2612, 0.9967], ["Se", 0.2231, 0.2623, 0.1313], ["W", 0.7223, 0.9287, 0.0649], ["Se", 0.3894, 0.5947, 0.9965], ["Se", 0.3898, 0.5951, 0.1313], ["W", 0.5563, 0.0951, 0.0643], ["Se", 0.224, 0.7624, 0.9961], ["Se", 0.2229, 0.761, 0.131], ["W", 0.722, 0.4283, 0.0637], ["Se", 0.391, 0.0959, 0.9965], ["Se", 0.3903, 0.0955, 0.1312], ["W", 0.8898, 0.7613, 0.0643], ["Se", 0.5554, 0.4279, 0.9963], ["Se", 0.5557, 0.4281, 0.1313], ["W", 0.8891, 0.263, 0.0652], ["Se", 0.5568, 0.9291, 0.9973], ["Se", 0.5552, 0.9281, 0.1318], ["Nb", 0.7951, 0.6714, 0.7859], ["O", 0.4661, 0.9985, 0.7015], ["O", 0.9622, 0.3887, 0.8063], ["O", 0.7066, 0.8473, 0.6686], ["O", 0.8465, 0.2983, 0.7037], ["Nb", 0.3069, 0.9359, 0.3793], ["O", 0.9199, 0.5881, 0.8237], ["O", 0.8886, 0.5297, 0.6205], ["O", 0.6057, 0.2843, 0.6536], ["O", 0.0166, 0.3017, 0.6239], ["Sm", 0.1169, 0.9875, 0.6109], ["Nb", 0.6285, 0.2678, 0.3891], ["O", 0.6916, 0.4912, 0.7539], ["Nb", 0.0105, 0.429, 0.5085], ["O", 0.0883, 0.5137, 0.5785], ["Nb", 0.047, 0.0778, 0.7668], ["O", 0.8447, 0.2831, 0.5235], ["O", 0.9389, 0.0244, 0.5825], ["Nb", 0.2383, 0.6056, 0.4259], ["Nb", 0.6662, 0.0927, 0.5231], ["O", 0.1031, 0.543, 0.6896], ["O", 0.0362, 0.2477, 0.7351], ["Nb", 0.2246, 0.4315, 0.5986], ["N", 0.144, 0.8102, 0.5548], ["O", 0.546, 0.3081, 0.328], ["Nb", 0.4992, 0.7084, 0.5135], ["O", 0.4439, 0.3033, 0.858], ["N", 0.4647, 0.701, 0.7003], ["O", 0.3177, 0.182, 0.2505], ["O", 0.9094, 0.7909, 0.5858], ["O", 0.2443, 0.5332, 0.3548], ["Nb", 0.3168, 0.8515, 0.5377], ["O", 0.3231, 0.9381, 0.4662], ["O", 0.5075, 0.2229, 0.7494], ["N", 0.7674, 0.5781, 0.5268], ["O", 0.7223, 0.1921, 0.3558], ["N", 0.0246, 0.0205, 0.6966], ["N", 0.9901, 0.5829, 0.4881], ["Nb", 0.9455, 0.6567, 0.5622], ["Sm", 0.1047, 0.2868, 0.3677], ["N", 0.6136, 0.1635, 0.461], ["O", 0.4017, 0.0539, 0.824], ["Nb", 0.8284, 0.9093, 0.8581], ["O", 0.6662, 0.9021, 0.8803], ["O", 0.386, 0.8768, 0.611], ["Nb", 0.5238, 0.0584, 0.7776], ["Nb", 0.4181, 0.5367, 0.3585], ["Nb", 0.09, 0.8526, 0.7377], ["O", 0.1685, 0.6319, 0.8834], ["N", 0.3864, 0.6101, 0.5896], ["Nb", 0.8462, 0.9655, 0.2908], ["Nb", 0.9776, 0.6758, 0.4175], ["Sm", 0.858, 0.0876, 0.6534], ["O", 0.198, 0.0314, 0.7732], ["O", 0.5739, 0.5248, 0.6551], ["N", 0.7466, 0.9343, 0.374], ["O", 0.3373, 0.368, 0.3221], ["O", 0.5662, 0.5433, 0.3954], ["Nb", 0.8247, 0.8879, 0.5343], ["O", 0.4926, 0.3306, 0.482], ["Nb", 0.3152, 0.3382, 0.4966], ["Sm", 0.2936, 0.7595, 0.6887], ["O", 0.289, 0.6783, 0.5019], ["Nb", 0.1058, 0.5906, 0.8135], ["O", 0.7175, 0.4268, 0.4263], ["Nb", 0.6179, 0.8387, 0.7378], ["Nb", 0.4334, 0.1364, 0.4831], ["O", 0.4266, 0.6609, 0.4266], ["O", 0.1671, 0.3851, 0.5194], ["O", 0.4426, 0.8966, 0.3578], ["O", 0.3457, 0.1138, 0.6324], ["Nb", 0.3526, 0.1985, 0.3253], ["O", 0.9617, 0.7214, 0.2492], ["N", 0.6811, 0.7454, 0.7817], ["O", 0.6951, 0.183, 0.8093], ["Nb", 0.4903, 0.0915, 0.6313], ["O", 0.2002, 0.7316, 0.4006], ["O", 0.1042, 0.8819, 0.4027], ["O", 0.9623, 0.8989, 0.4868], ["Nb", 0.0973, 0.0385, 0.4403], ["N", 0.4213, 0.131, 0.3956], ["O", 0.4069, 0.3712, 0.741], ["O", 0.9565, 0.5804, 0.3607], ["O", 0.1939, 0.1409, 0.3724], ["N", 0.4698, 0.073, 0.5489], ["Nb", 0.8582, 0.2221, 0.7748], ["Nb", 0.6372, 0.9959, 0.3426], ["O", 0.5456, 0.6872, 0.3235], ["O", 0.5246, 0.889, 0.5113], ["N", 0.2452, 0.1393, 0.4899], ["O", 0.8998, 0.7181, 0.7245], ["O", 0.6796, 0.1045, 0.6021], ["N", 0.1554, 0.8567, 0.6726], ["O", 0.6657, 0.7445, 0.4706], ["O", 0.7288, 0.0439, 0.7299], ["Nb", 0.5652, 0.3873, 0.7023], ["Nb", 0.654, 0.5398, 0.4712], ["Nb", 0.9624, 0.4265, 0.6505], ["N", 0.8159, 0.6871, 0.42], ["Nb", 0.5506, 0.6747, 0.6367], ["Nb", 0.3659, 0.2139, 0.8011], ["O", 0.9796, 0.1348, 0.3066], ["O", 0.9448, 0.9853, 0.9078], ["O", 0.7778, 0.0162, 0.5071], ["O", 0.2553, 0.4093, 0.6723], ["Nb", 0.7116, 0.7448, 0.3783], ["N", 0.2059, 0.248, 0.7998], ["O", 0.9497, 0.8874, 0.8014], ["O", 0.9092, 0.9242, 0.2275], ["N", 0.6951, 0.99, 0.2745], ["O", 0.227, 0.5266, 0.7848], ["O", 0.8911, 0.0814, 0.8102], ["O", 0.8304, 0.7913, 0.3209], ["O", 0.7877, 0.7081, 0.8688], ["O", 0.0115, 0.1348, 0.4351], ["O", 0.5081, 0.8855, 0.7876], ["O", 0.073, 0.431, 0.4341], ["O", 0.4773, 0.5214, 0.5066], ["O", 0.2943, 0.3897, 0.4274], ["O", 0.2788, 0.9945, 0.3144], ["O", 0.2951, 0.3207, 0.5774], ["Nb", 0.2314, 0.3839, 0.7488], ["N", 0.1643, 0.7453, 0.7723], ["N", 0.6438, 0.7704, 0.5686], ["H", 0.0124, 0.6767, 0.2569], ["H", 0.2862, 0.0963, 0.2326], ["H", 0.9111, 0.7127, 0.2818], ["H", 0.9417, 0.8595, 0.2239], ["H", 0.8485, 0.6971, 0.8929], ["H", 0.8562, 0.4997, 0.838], ["H", 0.1971, 0.697, 0.9131], ["H", 0.5848, 0.8733, 0.8592]]}, "definitions": "The barrier for holes is the channel's valence edge less the insulator's, and that for electrons is the insulator's conduction edge less the channel's. By our own rule, the glass's valence edge passes over one filled level for every 20 anions, which in oxides usually puts it 0.2 to 0.7 eV under the highest, and with nitrogen can put it further. Its conduction edge passes over up to as many empty levels that are spread over fewer than ten atoms.", "run_times": ["r²SCAN and HSE06 on the channel in our DFT code, 2 runs (3 to 12 atoms): 24 to 45 s each on 16 vCPUs (AMD EPYC, Intel Xeon).", "melt, quench and vibrations of the glass with PET-MAD, 6 runs (102 atoms): 1,970 to 2,601 s each on 4 vCPUs (AMD EPYC).", "r²SCAN relaxation of the glass in our DFT code, 5 runs (102 atoms): 301 to 576 s each on 16 vCPUs (AMD EPYC).", "levels of the glass in our DFT code, once with HSE06 and twice with dielectric-dependent PBE0, 5 runs (102 atoms): 281 to 441 s each on 16 vCPUs (AMD EPYC, Intel Xeon).", "r²SCAN relaxation of the glass in our DFT code, with no result: 318 s on 16 vCPUs (AMD EPYC).", "melt and quench of the film with PET-MAD, 16 runs (132 atoms): 1,771 to 2,637 s each on 4 vCPUs (AMD EPYC).", "relaxation of the sheet on the film with PET-MAD and D3, 16 runs (168 atoms): 226 to 807 s each on 4 vCPUs (AMD EPYC, Intel Xeon).", "r²SCAN+rVV10 relaxation of the stack in our DFT code, 16 runs (168 atoms): 99 to 246 s each on 16 vCPUs (AMD EPYC, Intel Xeon)."]}